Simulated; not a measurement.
{"formula": "KAg3O2", "space_group": "Ibam", "property": "spin–orbit splittings at the band edges", "method": {"name": "r²SCAN with spin–orbit coupling", "program": "dft", "known_error": "In our tests on 11 semiconductors with no atom heavier than tellurium, r²SCAN's split-off energies were typically 5% under the measured ones (in Carrier and Wei, arXiv:cond-mat/0403409), while its gaps are usually too narrow, and its spin splittings have had only one test against measurement (Sakano et al., arXiv:1205.3005)."}, "notes": ["The bands, and so the gap, were made self-consistent with spin–orbit coupling, with no atom moved.", "The crystal has an inversion, which with time reversal keeps every level twofold, so no band's spins are split.", "The remaining notes are on the crystal's structure and ground state.", "r²SCAN puts Cu's and Ag's filled d levels too high, so such a compound's gap is typically 0.8 to 1.5 eV too narrow, and can close."], "values": {"r²SCAN_gap_without_the_coupling_eV": 0.93, "r²SCAN_gap_with_the_coupling_eV": 0.92, "valence_top_at": "Γ", "conduction_bottom_at": "Γ", "valence_spin_splitting_meV": 0, "valence_spin_splitting_coefficient_α_eV_Å": 0, "conduction_spin_splitting_meV": 0, "conduction_spin_splitting_coefficient_α_eV_Å": 0}, "structure": {"cell": {"a": 6.347, "b": 11.073, "c": 6.185}, "sites": [["K", "4a", 0, 0, 0.25], ["Ag", "4d", 0.5, 0, 0], ["Ag", "8e", 0.25, 0.25, 0.25], ["O", "8j", 0.2491, 0.1238, 0]], "relaxed_in": "r²SCAN", "starting_structure": "a calculated one from the Alexandria database"}, "ground_state": {"method": "r²SCAN", "program": "dft", "energy_above_hull_meV_per_atom": 16, "magnetic_order": "none"}, "notes_on_the_results": {"notes": ["Without the coupling, neither edge is a threefold level that lies clear of the other bands, so no split-off energy is given."]}, "run_times": {"this_property": ["r²SCAN+SOC single point with band energies (12 atoms, 72 k-points, with a search for the band edges over many further k-points): 11 s on 16 vCPUs (Intel Xeon)."]}}